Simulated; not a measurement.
{"formula": "BaCaGeS4", "space_group": "P2_1/m", "property": "relaxed structure and formation energy", "method": {"name": "r²SCAN+rVV10", "program": "dft", "known_error": "On compounds with a large volume per atom in our tests, it missed measured formation enthalpies by 0.06 eV per atom and volumes by 1.7% on average. Its competing phases and elements may have used any of our builds. Put on one zero, their energies agreed within 0.13 meV per atom in nine of ten, but about one magnetic run in fifty ended in another state."}, "notes": ["A learned potential took the relaxation's first steps, and DFT finished it. No distortion of lower symmetry was looked for, except any that an order of spins or orbitals brings, so the crystal may be unstable against one.", "The hull is built from a list of measured and predicted phases of these elements, in the same method. Most of those were relaxed by a learned potential and then loosely by DFT, which in a few left the potential's cell as it was.", "A label such as S1 counts that element's sites, in the structure's order.", "The formation energy is relative to bcc Ba, fcc Ca, diamond Ge and orthorhombic S₈.", "Our list of phases has no other structure of this formula, so none was compared.", "The gap in r²SCAN+rVV10 is typically 20 to 30% too narrow, by our tests."], "caution": "Some of these results are doubtful; see the notes after them.", "values": {"formation_energy_eV_per_atom": -1.664, "energy_above_hull_meV_per_atom": 11, "cohesive_energy_eV_per_atom": 4.64, "band_gap_eV": 2.81, "gap_is_direct": false, "least_direct_gap_eV": 3.0, "density_g_per_cm3": 3.57, "volume_Å3_per_atom": 25.13, "magnetic_order": "none", "dimensions_of_bonding": 3, "is_polar": false, "nearest_neighbours_Å": {"Ge–S": 2.18, "Ca–S": 2.84, "Ba–S": 3.06}, "neighbours": {"Ba": "8 S at 3.06 to 3.49 Å", "Ca": "8 S (6 at 2.84 to 2.96 and 2 at 3.57 Å) and 2 Ge at 3.45 and 3.46 Å [1 more S at 4.11 Å]", "Ge": "4 S (1 at 2.18 and 3 at 2.21 Å) [GeS₄ tetrahedron, angles 101 to 112°]", "S1": "1 Ge at 2.21 Å, 1 Ca at 2.90 Å and 3 Ba (1 at 3.15 and 2 at 3.49 Å)", "S2": "1 Ge at 2.18 Å, 3 Ca (1 at 2.84 and 2 at 3.57 Å) and 1 Ba at 3.06 Å", "S3": "1 Ge at 2.21 Å, 2 Ca at 2.92 and 2.96 Å and 2 Ba at 3.22 and 3.28 Å"}, "shortest_distances_of_other_pairs_Å": {"Ba–Ge": 3.77}, "lowest_mixture_of_other_formulas": [{"formula": "Ba2GeS4", "space_group": "P2_1/m", "share_of_atoms": 0.5, "formation_energy_eV_per_atom": -1.738, "structure_is_by_analogy": true}, {"formula": "Ca2GeS4", "space_group": "Pnma", "share_of_atoms": 0.5, "formation_energy_eV_per_atom": -1.613, "structure_is_from": "the Materials Project"}], "energy_above_that_mixture_meV_per_atom": 11}, "structure": {"cell": {"a": 6.6, "b": 6.697, "c": 8.36, "beta": 107.79}, "sites": [["Ba", "2e", 0.2382, 0.25, 0.4342], ["Ca", "2e", 0.27, 0.25, 0.9452], ["Ge", "2e", 0.7217, 0.25, 0.8179], ["S", "2e", 0.9109, 0.25, 0.64], ["S", "2e", 0.9233, 0.25, 0.0789], ["S", "4f", 0.5004, 0.0051, 0.2319]], "relaxed_in": "r²SCAN+rVV10", "before_relaxation": {"source": "a calculated one, made by putting other elements into a structure from the Materials Project or the Crystallography Open Database and relaxing it with the learned potential PET-OMat", "space_group": "P2_1/m", "cell": {"a": 6.714, "b": 6.83, "c": 8.435, "beta": 107.54}, "sites": [["Ba", "2e", 0.2388, 0.25, 0.4346], ["Ca", "2e", 0.2726, 0.25, 0.9465], ["Ge", "2e", 0.7276, 0.25, 0.8197], ["S", "2e", 0.9174, 0.25, 0.6429], ["S", "2e", 0.9282, 0.25, 0.079], ["S", "4f", 0.4946, 0.0017, 0.2308]]}}, "notes_on_the_results": {"notes": ["In a separate calculation of its elastic constants at 0 K, a strain lowered the structure's energy, so it came out mechanically unstable. These values are for it undistorted.", "Through its 8 S, Ba shares faces with 2 Ca, edges with 4 Ba, 2 Ca and 3 Ge, and corners with 2 Ba, 4 Ca and 2 Ge. Through its 8 S, Ca shares faces with 2 Ba, edges with 2 Ba, 4 Ca and 4 Ge, and corners with 4 Ba and 2 Ca. Through its 4 S, Ge shares edges with 3 Ba and 4 Ca, and corners with 2 Ba.", "The Ba₂GeS₄ in the mixture lies 16 meV per atom below a measured form, which is in space group Pnma (COD 1538526).", "No moments survive from a start with parallel spins.", "The band gap is indirect, from Γ to the zone-boundary point k = (0.5, 0, 0). The least direct gap lies at the zone-boundary point k = (0.5, 0, 0). Here k is in the reciprocal axes of the conventional cell."]}, "run_times": {"relaxation_and_ground_state": ["The learned potential PET-MAD, first guess at the structure, which DFT may not use (14 atoms): 13 s on 4 vCPUs (Intel Xeon).", "r²SCAN+rVV10 single point (14 atoms, 24 k-points, spin-polarised): 20 s on 4 vCPUs (AMD EPYC).", "r²SCAN+rVV10 single point (14 atoms, 120 k-points): 10 s on 16 vCPUs (AMD EPYC).", "r²SCAN+rVV10 relaxation (14 atoms, 24 k-points, 6 steps): 10 s on 16 vCPUs (AMD EPYC).", "r²SCAN+rVV10 single point with band energies, 2 runs (14 atoms, 24 k-points): 9 s (bands at 38 k-points) and 16 s (bands at 87 k-points) on 16 vCPUs (AMD EPYC).", "r²SCAN+rVV10 single point with band energies (14 atoms, 24 k-points, bands at 11 k-points): 13 s on 4 vCPUs (AMD EPYC).", "Together these used 15 vCPU-minutes."]}}